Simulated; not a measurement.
{"material": "amorphous Al₀.₆Sc₀.₄O₀.₉₁N₀.₃₉ on monolayer WSe₂", "family": "amorphous insulators on monolayer channels", "design": {"channel": "WSe2", "host": "Al", "guest": "Sc", "share": 0.4, "nitrogen": 0.3}, "what": "one periodic stack of amorphous Al₀.₆Sc₀.₄O₀.₉₁N₀.₃₉ and monolayer WSe₂, with two interfaces", "formula": "Al36Sc24W12H8N24O58Se24", "method": "A stack is periodic, with one perfect trigonal prismatic sheet of 12 formula units between the two faces of a film of the insulator. The film was melted and quenched alone by the learned potential PET-MAD, with every mass set to 25 u, and four hydrogens on each face, which extra anions balance (two H₂O in an oxide). Restraints kept it within 21 Å, the anions apart, and each hydrogen on an anion near its face. That potential, with D3's dispersion, laid the sheet on the film and set the stack's height. Then r²SCAN+rVV10 relaxed its atoms for up to about eight steps at Γ, and r²SCAN at one other k-point lined up the sheet and the film's middle by the potentials at their atoms. The insulator's edges are medians over 6 cells of the glass alone, which PET-MAD quenched and r²SCAN relaxed. They are from PBE0 with 1/ε∞ of exact exchange, in one snapshot of PET-MAD's zero-point and 300 K vibrations. The sheet is cut from the 2H crystal, as r²SCAN+rVV10 relaxes that. Its edges are the free sheet's in HSE06, each moved as spin–orbit coupling moves r²SCAN's. The code is our DFT code, but for the crystal, the spin–orbit shifts and the glass's ε∞, which are VASP's.", "check_against_measurements": {"summary": "This method failed its check, against 20 barriers for holes by photoemission on MoS₂ and WS₂ of one or more layers. A change of insulator was 1.31 eV off (root mean square), where 0.5 was allowed and predicting no change gives 1.28. The values were 1.0 eV off, and the worst, one each of TiO₂ and ZnO, 2.5 eV. Three changes of channel on silica were 0.95 eV off, against 0.57. Six conduction edges by internal photoemission were from 0.4 eV too low to 1.4 eV too high. These figures are from before hydrogen was tethered to the anions in the melt. The channel's gap, which the barrier for electrons subtracts, is unchecked, as are the density, the permittivity and the bonds.", "properties": {}}, "caveats": ["The barriers rest on the dipoles of the film's faces, which the potential and the assumed amount of hydrogen set, and the standard errors leave that out. The potential feels no long-range field, and nothing keeps a film unpolarised. So a stack's barriers are for the film's middle, between faces whose own can differ by 2 eV. An insulator that is grown on a sheet may meet it quite differently, and its screening of the sheet's gap isn't included.", "A stack has a gap if r²SCAN gives it over 0.3 eV at its one k-point. The others are averaged in, and the mean is unsound if they are the majority.", "By our own rule, a cell is partly crystallised if its cations' strongest Bragg peak is over half a perfect crystal's. Glassy ones have 0.15 to 0.4 of it, and some lie between.", "The hybrid's gaps of these glasses can miss those of real films by about 2 eV either way. Silica's is 9.9 eV against a measured 8.9 (Afanas'ev and Stesmans, 2000).", "The quick quench leaves defects in some films, such as molecules of water, or silicon with under four anions."], "this_stack": {"electron_barrier_ev": 1.002, "hole_barrier_ev": 2.074, "r2scan_gap_at_one_k_point_ev": 2.12}, "mean_of_all_stacks": {"electron_barrier_ev": 1.585, "hole_barrier_ev": 1.494, "percent_with_a_gap": 100.0}, "partly_crystallised": false, "strongest_bragg_peak_of_the_cations": 0.238, "closest_pair_across_without_hydrogen": {"atoms": "Se–N", "angstrom": 3.32}, "hydrogens_on_no_anion": 0, "oxygens_with_two_or_more_hydrogens": 0, "quench_ps": 14.7, "structure_from_learned_potential": {"lattice_angstrom": [[11.424, 0.0, 0.0], [-5.712, 9.894, 0.0], [0.0, 0.0, 25.043]], "sites_fractional": [["W", 0.1623, 0.6382, 0.0667], ["Se", 0.8289, 0.3048, 0.0], ["Se", 0.8285, 0.3047, 0.133], ["W", 0.3289, 0.9709, 0.0663], ["Se", 0.9959, 0.6382, 0.9999], ["Se", 0.9951, 0.638, 0.1332], ["W", 0.16, 0.1354, 0.0659], ["Se", 0.828, 0.8041, 0.0005], ["Se", 0.8294, 0.8054, 0.1334], ["W", 0.3274, 0.4703, 0.0671], ["Se", 0.9944, 0.1378, 0.9998], ["Se", 0.9961, 0.1385, 0.133], ["W", 0.4953, 0.8045, 0.0674], ["Se", 0.1627, 0.4716, 0.0002], ["Se", 0.1614, 0.4713, 0.1332], ["W", 0.4979, 0.3039, 0.0657], ["Se", 0.1619, 0.9699, 0.9996], ["Se", 0.1622, 0.9713, 0.1329], ["W", 0.6628, 0.6374, 0.0675], ["Se", 0.3282, 0.3037, 0.0007], ["Se", 0.3297, 0.3009, 0.1306], ["W", 0.8289, 0.9716, 0.0667], ["Se", 0.4949, 0.6359, 0.0025], ["Se", 0.4946, 0.6365, 0.1338], ["W", 0.6621, 0.1377, 0.0664], ["Se", 0.3301, 0.804, 0.0001], ["Se", 0.3284, 0.8049, 0.1334], ["W", 0.8288, 0.4715, 0.0665], ["Se", 0.4959, 0.1367, 0.9993], ["Se", 0.4958, 0.1378, 0.1328], ["W", 0.9954, 0.8045, 0.0666], ["Se", 0.6632, 0.4725, 0.9998], ["Se", 0.6617, 0.4698, 0.1331], ["W", 0.9956, 0.3048, 0.0666], ["Se", 0.6616, 0.97, 0.0002], ["Se", 0.6626, 0.9721, 0.1333], ["Al", 0.4253, 0.5494, 0.5176], ["O", 0.0646, 0.8767, 0.3999], ["O", 0.0368, 0.2468, 0.5216], ["Al", 0.1789, 0.8103, 0.4138], ["O", 0.25, 0.369, 0.3491], ["O", 0.9776, 0.1143, 0.4118], ["N", 0.9499, 0.101, 0.75], ["O", 0.4956, 0.666, 0.6587], ["O", 0.2839, 0.6624, 0.3903], ["Al", 0.579, 0.85, 0.6623], ["Al", 0.5015, 0.0196, 0.3768], ["Sc", 0.3503, 0.5305, 0.2958], ["O", 0.0489, 0.3997, 0.7556], ["Al", 0.6575, 0.4506, 0.6643], ["Al", 0.4376, 0.9139, 0.7585], ["Sc", 0.2008, 0.5919, 0.5745], ["Sc", 0.604, 0.1521, 0.4817], ["Al", 0.208, 0.3394, 0.5348], ["Al", 0.9674, 0.6368, 0.6096], ["O", 0.09, 0.9671, 0.8129], ["Al", 0.4212, 0.2494, 0.5806], ["N", 0.5176, 0.4237, 0.6114], ["O", 0.9935, 0.7038, 0.5401], ["Sc", 0.9, 0.0734, 0.5626], ["Sc", 0.1314, 0.9889, 0.6257], ["Sc", 0.2472, 0.7727, 0.6716], ["O", 0.7718, 0.3732, 0.7019], ["Al", 0.6503, 0.5561, 0.3243], ["O", 0.295, 0.5111, 0.8098], ["O", 0.9532, 0.0008, 0.6332], ["O", 0.0315, 0.9975, 0.5383], ["O", 0.838, 0.656, 0.3399], ["O", 0.4498, 0.7645, 0.7779], ["Al", 0.8384, 0.4276, 0.7725], ["Sc", 0.7798, 0.0063, 0.4342], ["N", 0.7991, 0.8935, 0.3621], ["Al", 0.34, 0.7784, 0.334], ["Sc", 0.1097, 0.4064, 0.6815], ["O", 0.5443, 0.2297, 0.8453], ["O", 0.5689, 0.5291, 0.5023], ["Sc", 0.8087, 0.7876, 0.6566], ["O", 0.5634, 0.6433, 0.3103], ["N", 0.9927, 0.6088, 0.7812], ["O", 0.8085, 0.7026, 0.4423], ["O", 0.4512, 0.8824, 0.6862], ["Al", 0.8433, 0.5142, 0.3008], ["Al", 0.0506, 0.6317, 0.4895], ["Al", 0.2484, 0.3415, 0.8295], ["N", 0.0429, 0.5214, 0.6264], ["O", 0.2862, 0.2463, 0.7818], ["O", 0.7178, 0.4816, 0.7931], ["O", 0.77, 0.2047, 0.5454], ["N", 0.2773, 0.3799, 0.2462], ["Sc", 0.4156, 0.772, 0.4499], ["N", 0.2435, 0.7904, 0.479], ["Al", 0.6285, 0.0731, 0.5852], ["Sc", 0.4112, 0.5936, 0.7334], ["O", 0.4874, 0.7237, 0.5178], ["N", 0.736, 0.725, 0.5756], ["N", 0.3123, 0.9134, 0.3631], ["N", 0.3076, 0.49, 0.5746], ["Sc", 0.0952, 0.5231, 0.3642], ["Sc", 0.887, 0.8125, 0.517], ["Sc", 0.8175, 0.5232, 0.4161], ["N", 0.6665, 0.9429, 0.6007], ["O", 0.0471, 0.3831, 0.4158], ["Al", 0.949, 0.2397, 0.7914], ["Sc", 0.3247, 0.2395, 0.7002], ["N", 0.7339, 0.8982, 0.6999], ["Al", 0.8107, 0.9225, 0.7666], ["O", 0.5046, 0.1739, 0.4173], ["Sc", 0.1571, 0.2866, 0.4182], ["Al", 0.6087, 0.2163, 0.7008], ["N", 0.4059, 0.4031, 0.869], ["Sc", 0.5119, 0.3482, 0.8085], ["O", 0.779, 0.1968, 0.4323], ["Al", 0.6246, 0.6074, 0.4372], ["O", 0.1516, 0.0434, 0.7139], ["O", 0.9276, 0.2264, 0.6479], ["Sc", 0.0637, 0.8294, 0.7463], ["O", 0.5577, 0.9684, 0.4355], ["N", 0.0441, 0.7897, 0.6576], ["Al", 0.5631, 0.8505, 0.8355], ["O", 0.3077, 0.4208, 0.4738], ["Al", 0.3177, 0.897, 0.5386], ["Al", 0.1918, 0.0815, 0.5071], ["O", 0.5414, 0.0957, 0.7487], ["Al", 0.7187, 0.6231, 0.7651], ["O", 0.8414, 0.4102, 0.3574], ["Al", 0.2398, 0.2535, 0.2961], ["N", 0.7837, 0.5007, 0.606], ["Sc", 0.1729, 0.6017, 0.7804], ["O", 0.6294, 0.1816, 0.6348], ["Al", 0.6517, 0.8232, 0.5497], ["N", 0.0884, 0.0831, 0.3121], ["O", 0.2403, 0.6098, 0.7068], ["O", 0.8591, 0.7912, 0.7627], ["O", 0.6258, 0.15, 0.3363], ["O", 0.5523, 0.5829, 0.7871], ["O", 0.5185, 0.975, 0.8294], ["N", 0.3662, 0.1983, 0.3121], ["O", 0.5594, 0.7098, 0.4162], ["Al", 0.8929, 0.8054, 0.3815], ["O", 0.4962, 0.01, 0.5377], ["O", 0.5293, 0.317, 0.7119], ["O", 0.2649, 0.6449, 0.2892], ["O", 0.5158, 0.2564, 0.5211], ["O", 0.5176, 0.8664, 0.3381], ["O", 0.7324, 0.9148, 0.8246], ["O", 0.2466, 0.9962, 0.5493], ["O", 0.0777, 0.2302, 0.8326], ["N", 0.6702, 0.4388, 0.2822], ["O", 0.86, 0.4668, 0.481], ["Al", 0.4087, 0.4948, 0.6323], ["O", 0.2731, 0.2335, 0.5476], ["Sc", 0.8405, 0.3498, 0.6219], ["O", 0.7037, 0.6045, 0.6952], ["O", 0.2508, 0.8341, 0.7522], ["Al", 0.4565, 0.5755, 0.8477], ["Sc", 0.4469, 0.3023, 0.4542], ["Al", 0.9354, 0.0704, 0.3423], ["Al", 0.6234, 0.1499, 0.816], ["Sc", 0.9323, 0.334, 0.485], ["Al", 0.6161, 0.7895, 0.3509], ["O", 0.2872, 0.7879, 0.5933], ["N", 0.6003, 0.4641, 0.3946], ["Al", 0.1072, 0.1088, 0.7753], ["Al", 0.885, 0.0701, 0.6811], ["Al", 0.6648, 0.5394, 0.5686], ["N", 0.7883, 0.9318, 0.5036], ["O", 0.0973, 0.5143, 0.5101], ["Al", 0.795, 0.2344, 0.3607], ["O", 0.8856, 0.1836, 0.3232], ["N", 0.4997, 0.7213, 0.8858], ["N", 0.2471, 0.1569, 0.4401], ["O", 0.3331, 0.1405, 0.6349], ["Sc", 0.2287, 0.0534, 0.3685], ["N", 0.804, 0.2634, 0.8034], ["O", 0.0366, 0.6373, 0.4137], ["O", 0.011, 0.561, 0.2893], ["Sc", 0.5646, 0.2906, 0.3371], ["N", 0.2944, 0.4019, 0.688], ["H", 0.3738, 0.1517, 0.2782], ["H", 0.2886, 0.3717, 0.2068], ["H", 0.0831, 0.6033, 0.2635], ["H", 0.0683, 0.0213, 0.2798], ["H", 0.4122, 0.3723, 0.9062], ["H", 0.9685, 0.6324, 0.8177], ["H", 0.5679, 0.7435, 0.9154], ["H", 0.0333, 0.939, 0.844]]}, "structure_after_r2scan": {"lattice_angstrom": [[11.424, 0.0, 0.0], [-5.712, 9.894, 0.0], [0.0, 0.0, 25.043]], "sites_fractional": [["W", 0.1397, 0.5697, 0.067], ["Se", 0.8057, 0.2362, 0.0003], ["Se", 0.8064, 0.2368, 0.1341], ["W", 0.3061, 0.9027, 0.0671], ["Se", 0.9725, 0.5694, 0.0005], ["Se", 0.9726, 0.5692, 0.1338], ["W", 0.1383, 0.0683, 0.0669], ["Se", 0.8055, 0.7361, 0.0007], ["Se", 0.8062, 0.7359, 0.1343], ["W", 0.3053, 0.4025, 0.0675], ["Se", 0.9719, 0.0692, 0.0003], ["Se", 0.9731, 0.0702, 0.1341], ["W", 0.4728, 0.7369, 0.0672], ["Se", 0.1397, 0.4029, 0.0002], ["Se", 0.1384, 0.403, 0.1338], ["W", 0.4737, 0.2361, 0.0668], ["Se", 0.139, 0.9021, 0.0003], ["Se", 0.1392, 0.9025, 0.1338], ["W", 0.6398, 0.5689, 0.0676], ["Se", 0.3057, 0.2357, 0.0006], ["Se", 0.3059, 0.2337, 0.133], ["W", 0.8064, 0.9031, 0.0676], ["Se", 0.4726, 0.5689, 0.0014], ["Se", 0.4735, 0.5707, 0.1338], ["W", 0.6396, 0.0703, 0.0675], ["Se", 0.3067, 0.7365, 0.0002], ["Se", 0.3058, 0.7362, 0.1339], ["W", 0.8053, 0.4025, 0.0671], ["Se", 0.4731, 0.0692, 0.0002], ["Se", 0.4725, 0.0696, 0.134], ["W", 0.9725, 0.7361, 0.0672], ["Se", 0.6395, 0.4031, 0.0001], ["Se", 0.639, 0.402, 0.1342], ["W", 0.9726, 0.2364, 0.067], ["Se", 0.6406, 0.9045, 0.0013], ["Se", 0.6395, 0.9033, 0.1342], ["Al", 0.4305, 0.5664, 0.5173], ["O", 0.0709, 0.8931, 0.4002], ["O", 0.0412, 0.2632, 0.5206], ["Al", 0.1852, 0.8255, 0.4142], ["O", 0.2519, 0.3858, 0.3466], ["O", 0.9837, 0.1319, 0.4111], ["N", 0.954, 0.1164, 0.7499], ["O", 0.4999, 0.6823, 0.6585], ["O", 0.2886, 0.6797, 0.3908], ["Al", 0.5861, 0.8664, 0.662], ["Al", 0.5079, 0.0364, 0.376], ["Sc", 0.3583, 0.5458, 0.2939], ["O", 0.0553, 0.415, 0.756], ["Al", 0.6617, 0.466, 0.6645], ["Al", 0.4421, 0.929, 0.7595], ["Sc", 0.2079, 0.613, 0.5729], ["Sc", 0.6094, 0.1698, 0.4815], ["Al", 0.2123, 0.3582, 0.5339], ["Al", 0.9726, 0.6536, 0.6096], ["O", 0.0975, 0.9842, 0.8125], ["Al", 0.4258, 0.2674, 0.58], ["N", 0.523, 0.4413, 0.611], ["O", 0.9974, 0.7196, 0.5397], ["Sc", 0.9061, 0.0908, 0.5629], ["Sc", 0.1359, 0.0061, 0.6258], ["Sc", 0.253, 0.787, 0.6727], ["O", 0.7774, 0.3898, 0.7022], ["Al", 0.6563, 0.5733, 0.3236], ["O", 0.2984, 0.523, 0.8102], ["O", 0.9595, 0.0191, 0.633], ["O", 0.0364, 0.0153, 0.538], ["O", 0.8449, 0.6727, 0.3396], ["O", 0.4459, 0.7756, 0.7803], ["Al", 0.8439, 0.4437, 0.7734], ["Sc", 0.7853, 0.0227, 0.4334], ["N", 0.8057, 0.9101, 0.3612], ["Al", 0.3457, 0.7936, 0.334], ["Sc", 0.1154, 0.4243, 0.6813], ["O", 0.5466, 0.2437, 0.8441], ["O", 0.5736, 0.5456, 0.5014], ["Sc", 0.8174, 0.8025, 0.6575], ["O", 0.5685, 0.6599, 0.3099], ["N", 0.9996, 0.6234, 0.7817], ["O", 0.8144, 0.7203, 0.442], ["O", 0.4571, 0.8951, 0.6875], ["Al", 0.8491, 0.5315, 0.3], ["Al", 0.053, 0.6458, 0.489], ["Al", 0.2517, 0.3543, 0.8307], ["N", 0.0508, 0.5405, 0.6262], ["O", 0.2903, 0.2626, 0.7816], ["O", 0.7233, 0.498, 0.7931], ["O", 0.7741, 0.2222, 0.5445], ["N", 0.2971, 0.3954, 0.2437], ["Sc", 0.4219, 0.7906, 0.4499], ["N", 0.2485, 0.8047, 0.4799], ["Al", 0.6331, 0.0901, 0.5849], ["Sc", 0.4164, 0.6096, 0.7337], ["O", 0.492, 0.7405, 0.5176], ["N", 0.7424, 0.7426, 0.5754], ["N", 0.3187, 0.929, 0.3639], ["N", 0.3119, 0.5075, 0.5744], ["Sc", 0.1018, 0.5406, 0.3628], ["Sc", 0.8933, 0.8295, 0.5168], ["Sc", 0.8239, 0.5414, 0.4149], ["N", 0.6728, 0.961, 0.6003], ["O", 0.0516, 0.4008, 0.4147], ["Al", 0.9537, 0.255, 0.7919], ["Sc", 0.3293, 0.2552, 0.7004], ["N", 0.7407, 0.9131, 0.6994], ["Al", 0.8152, 0.9377, 0.7667], ["O", 0.5121, 0.1935, 0.4164], ["Sc", 0.162, 0.3049, 0.4171], ["Al", 0.6151, 0.2323, 0.7013], ["N", 0.4089, 0.4159, 0.8699], ["Sc", 0.5165, 0.3648, 0.8083], ["O", 0.7848, 0.2145, 0.4316], ["Al", 0.6306, 0.6255, 0.4368], ["O", 0.1555, 0.0593, 0.7137], ["O", 0.9325, 0.2424, 0.6473], ["Sc", 0.0691, 0.8468, 0.7464], ["O", 0.5638, 0.9867, 0.4351], ["N", 0.0434, 0.8062, 0.6578], ["Al", 0.5636, 0.8627, 0.8373], ["O", 0.3115, 0.4408, 0.4728], ["Al", 0.3225, 0.9149, 0.5389], ["Al", 0.1971, 0.1004, 0.5067], ["O", 0.5478, 0.1103, 0.7486], ["Al", 0.7229, 0.6387, 0.7655], ["O", 0.8463, 0.4266, 0.3566], ["Al", 0.2472, 0.269, 0.2949], ["N", 0.7891, 0.5173, 0.6065], ["Sc", 0.1797, 0.615, 0.7817], ["O", 0.6344, 0.1986, 0.6348], ["Al", 0.657, 0.8402, 0.5497], ["N", 0.0952, 0.1001, 0.3115], ["O", 0.2451, 0.6242, 0.7079], ["O", 0.8644, 0.8064, 0.7625], ["O", 0.6326, 0.1661, 0.3359], ["O", 0.5569, 0.5988, 0.788], ["O", 0.523, 0.9898, 0.8299], ["N", 0.3726, 0.2132, 0.3121], ["O", 0.5658, 0.7282, 0.4157], ["Al", 0.8993, 0.8224, 0.3813], ["O", 0.5013, 0.0267, 0.537], ["O", 0.5343, 0.3321, 0.712], ["O", 0.269, 0.6576, 0.2902], ["O", 0.5209, 0.2736, 0.5205], ["O", 0.5231, 0.8829, 0.338], ["O", 0.7317, 0.925, 0.8239], ["O", 0.2523, 0.015, 0.5485], ["O", 0.0813, 0.2426, 0.8329], ["N", 0.6757, 0.4559, 0.2818], ["O", 0.8657, 0.4848, 0.4799], ["Al", 0.4138, 0.5119, 0.6321], ["O", 0.279, 0.2533, 0.5462], ["Sc", 0.8455, 0.3671, 0.6225], ["O", 0.7069, 0.6193, 0.6958], ["O", 0.256, 0.8524, 0.7514], ["Al", 0.4587, 0.5884, 0.8487], ["Sc", 0.4541, 0.3212, 0.4538], ["Al", 0.9416, 0.0868, 0.3415], ["Al", 0.628, 0.1646, 0.8163], ["Sc", 0.9363, 0.3499, 0.4846], ["Al", 0.622, 0.8066, 0.3504], ["O", 0.2922, 0.8078, 0.5941], ["N", 0.6061, 0.4828, 0.3934], ["Al", 0.1111, 0.1253, 0.7757], ["Al", 0.8898, 0.0863, 0.681], ["Al", 0.6714, 0.5565, 0.5686], ["N", 0.7931, 0.9483, 0.5028], ["O", 0.0998, 0.5285, 0.51], ["Al", 0.8019, 0.2516, 0.3602], ["O", 0.8919, 0.2002, 0.3228], ["N", 0.498, 0.7324, 0.8875], ["N", 0.254, 0.1759, 0.4391], ["O", 0.337, 0.159, 0.6343], ["Sc", 0.2357, 0.0694, 0.3687], ["N", 0.8086, 0.2791, 0.8039], ["O", 0.0429, 0.6538, 0.4135], ["O", 0.0161, 0.5779, 0.2884], ["Sc", 0.572, 0.3071, 0.3365], ["N", 0.3003, 0.4188, 0.688], ["H", 0.3845, 0.1748, 0.2767], ["H", 0.3268, 0.3865, 0.2068], ["H", 0.0868, 0.6203, 0.2621], ["H", 0.076, 0.0373, 0.2796], ["H", 0.4179, 0.3835, 0.9064], ["H", 0.9733, 0.6511, 0.8168], ["H", 0.5585, 0.7502, 0.9195], ["H", 0.0476, 0.9567, 0.8454]]}, "definitions": "The barrier for holes is the channel's valence edge less the insulator's, and that for electrons is the insulator's conduction edge less the channel's. By our own rule, the glass's valence edge passes over one filled level for every 20 anions, which in oxides usually puts it 0.2 to 0.7 eV under the highest, and with nitrogen can put it further. Its conduction edge passes over up to as many empty levels that are spread over fewer than ten atoms.", "run_times": ["r²SCAN and HSE06 on the channel in our DFT code, 2 runs (3 to 12 atoms): 24 to 45 s each on 16 vCPUs (AMD EPYC, Intel Xeon).", "melt, quench and vibrations of the glass with PET-MAD, 6 runs (120 atoms): 2,406 to 2,623 s each on 4 vCPUs (AMD EPYC).", "r²SCAN relaxation of the glass in our DFT code, 6 runs (120 atoms): 150 to 354 s each on 16 vCPUs (AMD EPYC).", "levels of the glass in our DFT code, once with HSE06 and twice with dielectric-dependent PBE0, 6 runs (120 atoms): 215 to 368 s each on 16 vCPUs (AMD EPYC, Intel Xeon).", "melt and quench of the film with PET-MAD, 16 runs (150 atoms): 1,250 to 2,654 s each on 4 vCPUs (AMD EPYC, Intel Xeon).", "relaxation of the sheet on the film with PET-MAD and D3, 16 runs (186 atoms): 527 to 788 s each on 4 vCPUs (AMD EPYC).", "r²SCAN+rVV10 relaxation of the stack in our DFT code, 16 runs (186 atoms): 102 to 157 s each on 16 vCPUs (AMD EPYC)."]}